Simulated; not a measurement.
{"formula": "C8H8AgN3O3", "space_group": "P-1", "property": "Bader charges", "method": {"name": "r²SCAN+rVV10, with Bader's analysis of the density", "program": "our DFT code", "known_error": "In our tests on over 100 crystals, our DFT code's and VASP's mean charges of an element differed by 0.01 e in the median, and by about 0.3 e at most, in perchlorates, where our DFT code's match a calculation with all the electrons."}, "notes": ["Sites are numbered by element in the order of the structure's list, and are given only where an element's atoms differ by 0.05 e or more.", "A Bader charge is not an oxidation state: in a salt it's usually smaller, and in an alloy it also counts how the atoms share the space.", "Our own script averages the atoms' charges, and gives any maximum of the density on a bond between two like atoms of a non-metal or metalloid to those atoms.", "The remaining notes are on the crystal's structure and ground state.", "r²SCAN+rVV10 puts Cu's and Ag's filled d levels too high, so such a compound's gap is typically 0.6 to 1.1 eV too narrow, and can close."], "structure": {"cell": {"a": 6.691, "b": 8.008, "c": 9.38, "alpha": 70.16, "beta": 73.38, "gamma": 73.57}, "sites": [["Ag", "2i", 0.0315, 0.3492, 0.1977], ["C", "2i", 0.1851, 0.3068, 0.5006], ["C", "2i", 0.2336, 0.0723, 0.9868], ["C", "2i", 0.2343, 0.908, 0.1036], ["C", "2i", 0.3149, 0.0775, 0.8301], ["C", "2i", 0.3206, 0.3455, 0.588], ["C", "2i", 0.3178, 0.7519, 0.0572], ["C", "2i", 0.4066, 0.9196, 0.7834], ["C", "2i", 0.4039, 0.758, 0.8995], ["O", "2i", 0.0937, 0.1748, 0.568], ["O", "2i", 0.1847, 0.4084, 0.3656], ["O", "2i", 0.1986, 0.8123, 0.575], ["N", "2i", 0.1584, 0.2469, 0.9941], ["N", "2i", 0.1857, 0.3559, 0.8536], ["N", "2i", 0.2799, 0.257, 0.7528], ["H", "2i", 0.0946, 0.8225, 0.5137], ["H", "2i", 0.1661, 0.904, 0.224], ["H", "2i", 0.1773, 0.9347, 0.5829], ["H", "2i", 0.2906, 0.4907, 0.5729], ["H", "2i", 0.3153, 0.6223, 0.1447], ["H", "2i", 0.4882, 0.2985, 0.5376], ["H", "2i", 0.4741, 0.9228, 0.6632], ["H", "2i", 0.4692, 0.6324, 0.8676]], "relaxed_in": "r²SCAN+rVV10", "starting_structure": "a measured one from the Crystallography Open Database"}, "values": {"mean_charges_e": {"Ag": 0.66, "C": 0.36, "O": -1.27, "N": -0.54, "H": 0.23}, "charges_of_unlike_sites_e": {"C1": 1.78, "C2": 0.45, "C3": -0.01, "C4": 0.42, "C5": 0.3, "C6": -0.03, "C7": 0.02, "C8": -0.02, "N1": -0.67, "N2": -0.11, "N3": -0.85, "H1": 0.63, "H2": 0.11, "H3": 0.62, "H4": 0.1, "H5": 0.09, "H6": 0.14, "H7": 0.07, "H8": 0.07}, "mean_basin_volumes_Å3": {"Ag": 22.6, "C": 9.1, "O": 17.0, "N": 11.1, "H": 4.9}}, "ground_state": {"method": "r²SCAN+rVV10", "program": "our DFT code", "energy_above_hull_meV_per_atom": 258, "magnetic_order": "none"}, "notes_on_the_results": {"notes": ["The remaining notes are on the crystal's structure and ground state.", "Its volume ends 5% smaller than in the measured structure from which it began. The calculation leaves out thermal and zero-point expansion."]}, "run_times": {"this_property": ["Our DFT code, r²SCAN+rVV10 single point with Bader charges (46 atoms, 100 k-points): 32 s on 16 vCPUs (AMD EPYC)."]}}